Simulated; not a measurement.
{"formula": "Ac2Ni2Br", "space_group": "R-3m", "property": "optical response and colour of a metal", "method": {"name": "r²SCAN+rVV10", "program": "dft", "known_error": "In our tests on 21 metals, its reflectance near 633 nm missed the measured one by 4 percentage points in the median, but by 19 to 28 in copper, TiN and AuAl₂, and in an earlier test by 38 in VN."}, "notes": ["The spectrum is that of independent particles, without local fields or spin–orbit coupling. The free electrons' damping isn't calculated, but taken as 0.1 eV. The transitions between bands are smeared by 0.1 eV, and their lifetimes, which would smooth peaks and dips, are left out.", "A reflectance is a flat surface's at normal incidence, and the colour is that of its mirror reflection in daylight. They and ε are means over polarisations. The film is free-standing and has that mean ε, and the sunlight is AM1.5G. The sphere is far smaller than the wavelength, and a value for a range is a mean over photon energy. The dip is the lowest clear local minimum from 390 to 750 nm, and its place is only rough.", "The lowest plasmon is taken as the first energy at which ε₁ rises through zero with an ε₂ under 2, or under 5 if that zero is sharp. The strongest peak of energy loss can lie far higher. Over 8 eV ε₁ often grazes zero, so the plasmon can be many eV wide, and another zero could have counted. Its energy hasn't been tested against measurement."], "values": {"unscreened_plasma_energy_of_free_electrons_eV": 2.47, "least_unscreened_plasma_energy_over_polarisations_eV": 1.39, "polarisation_of_plasmon_and_onset": "across c", "lowest_plasmon_eV": 11.33, "interband_onset_eV": null, "reflectance_percent": {"450 nm": 40, "550 nm": 44, "633 nm": 45, "650 nm": 46}, "permittivity_at_633_nm": {"ε1": -0.14, "ε2": 12}, "dip_in_reflectance": {"wavelength_nm": 420, "reflectance_percent": 37}, "interband_ε2": {"0.5 eV": 38, "0.75 eV": 17, "1 eV": 16, "1.25 eV": 21, "1.5 eV": 18, "2 eV": 11, "3 eV": 9.6, "5 eV": 4.5}, "plasmonic_quality_−ε1/ε2_at_633_nm": 0.01, "colour_CIELAB": {"L*": 72, "a*": 0, "b*": 5, "C*": 5}, "sunlight_absorbed_by_an_opaque_piece_percent": 52, "daylight_through_a_10_nm_film_percent": 42, "width_of_hyperbolic_range_eV": 0.0, "absorption_of_a_small_sphere_in_water_um2_per_um3": {"400 to 700 nm": 20, "700 to 1350 nm": 6.7}, "mean_interband_ε2_from_800_to_2500_nm": 20}, "structure": {"cell": {"a": 4.15, "c": 26.556}, "sites": [["Ac", "6c", 0, 0, 0.4274], ["Ni", "6c", 0, 0, 0.1667], ["Br", "3a", 0, 0, 0]], "relaxed_in": "r²SCAN+rVV10", "starting_structure": "a guess, made by putting other elements into another crystal's structure, and relaxing or resizing it with learned potentials"}, "ground_state": {"method": "r²SCAN+rVV10", "program": "dft", "energy_above_hull_meV_per_atom": 0, "magnetic_order": "none"}, "notes_on_the_results": {"notes": ["The free electrons' plasma energy is 2.47 eV (2.9 across c and 1.4 along c). The plasmon is given for light polarised across c, where the crystal conducts best. That polarisation's ε₁ first rises through zero at 0.96 eV, but with an ε₂ of 17 that is too damped to count as a plasmon. The lowest zero that is sharp, or has little loss, is the plasmon at 11.33 eV.", "Up to 8 eV, the mean ε₂ of the transitions between bands has local peaks of 21 at 1.3 eV and 5.5 at 6.3 eV. For light polarised across c, the ε₂ of the transitions between bands is already over 1 at 0.3 eV, the lowest energy that is looked at, so no onset is given. A clear window, in which it stays under 1 just above the plasmon, is looked for only where the plasmon lies under 5 eV.", "At 633 nm, by axis, ε is −3.5 + 14i across c and 6.5 + 6.8i along c. Depending on the polarisation, it reflects 53% across c and 30% along c, a contrast of 24 points by the unrounded values.", "Between 0.5 and 5 eV, a small sphere of it in water absorbs with its most prominent peak at 4.20 eV, where its cross-section for each volume is 74 μm² per μm³ and ε is −1.8 + 4.6i for the polarisation that absorbs most. The sphere's plasmon needs ε₁ near −3.5 and a small ε₂.", "From 1.38 eV to 2.85 eV, ε₁ is negative for one polarisation and positive for another, and that is the widest of several such stretches. But to count as hyperbolic it has to be larger in size than ε₂ in both, and no such range is 0.05 eV wide. Within that stretch it comes nearest at 2.24 eV, where ε is −3.7 + 11i across c and 8.0 + 5.5i along c."]}, "run_times": {"this_property": ["r²SCAN+rVV10 single point with independent-particle optics (5 atoms, 512 k-points, 71 empty bands, k·p interpolation between the k-points): 22 min on 4 vCPUs (Intel Xeon)."]}}